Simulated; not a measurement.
{"formula": "SrSeO4", "space_group": "Cmcm", "property": "relaxed structure and formation energy", "method": {"name": "r²SCAN", "program": "dft", "known_error": "On oxides and halides in our tests, it missed measured formation enthalpies by 0.07 eV per atom and volumes by 1% on average. Its competing phases and elements may have used one too. Put on one zero, their energies agreed within 0.13 meV per atom in nine of ten, but about one magnetic run in fifty ended in another state."}, "notes": ["A learned potential took the relaxation's first steps, and DFT finished it. No distortion of lower symmetry was looked for, except any that an order of spins or orbitals brings, so the crystal may be unstable against one.", "The hull is built from a list of measured and predicted phases of these elements, in the same method. Most of those were relaxed by a learned potential and then loosely by DFT, which in a few left the potential's cell as it was.", "A label such as O1 counts that element's sites, in the structure's order.", "The formation energy is relative to fcc Sr (ferromagnetic in r²SCAN, unlike the real metal; the moments lower that metal by about 8 meV per Sr atom), trigonal Se and O₂ molecules.", "The gap in r²SCAN is typically 20 to 30% too narrow, by our tests."], "caution": "Some of these results are doubtful; see the notes after them.", "structure": {"cell": {"a": 7.491, "b": 6.701, "c": 7.564}, "sites": [["Sr", "4c", 0, 0.1477, 0.25], ["Se", "4c", 0, 0.6509, 0.25], ["O", "8f", 0, 0.1992, 0.5779], ["O", "8g", 0.1758, 0.5035, 0.25]], "relaxed_in": "r²SCAN", "before_relaxation": {"source": "a calculated one from the Alexandria database", "space_group": "Cmcm", "cell": {"a": 7.611, "b": 6.806, "c": 7.678}, "sites": [["Sr", "4c", 0, 0.1505, 0.25], ["Se", "4c", 0, 0.6547, 0.25], ["O", "8f", 0, 0.1941, 0.5781], ["O", "8g", 0.1758, 0.5067, 0.25]]}}, "values": {"formation_energy_eV_per_atom": -1.841, "energy_above_hull_meV_per_atom": 15, "cohesive_energy_eV_per_atom": 4.46, "band_gap_eV": 4.68, "gap_is_direct": false, "least_direct_gap_eV": 5.03, "density_g_per_cm3": 4.03, "volume_Å3_per_atom": 15.82, "magnetic_order": "none", "dimensions_of_bonding": 3, "is_polar": false, "nearest_neighbours_Å": {"Se–O": 1.64, "Sr–O": 2.5}, "neighbours": {"Sr": "8 O at 2.50 to 2.72 Å", "Se": "4 O (2 at 1.64 and 2 at 1.65 Å) [SeO₄ tetrahedron, angles 105 to 111°]", "O1": "1 Se at 1.64 Å and 2 Sr at 2.50 and 2.66 Å", "O2": "1 Se at 1.65 Å and 2 Sr at 2.61 and 2.72 Å"}, "lowest_mixture_of_other_formulas": [{"formula": "SrSeO3", "space_group": "P2_1/m", "share_of_atoms": 0.833, "formation_energy_eV_per_atom": -2.052, "structure_is_from": "the Materials Project"}, {"formula": "O2", "space_group": "C2/m", "share_of_atoms": 0.167, "formation_energy_eV_per_atom": -0.028, "structure_is_from": "the Materials Project"}], "energy_above_that_mixture_meV_per_atom": -126}, "measured": ["Measured on SrSeO4 (orthorhombic): density 4.25 g/cm³ (298 K).", "Measured on SrSeO4 (monoclinic, P21/c): density 4.23 g/cm³.", "Measured on SrSeO4 (orthorhombic): density 4.23 g/cm³.", "Measured on SrSeO4 (P21/c): formation enthalpy -1143 kJ/mol (298 K).", "Measured on SrSeO4 (P21/c): formation enthalpy -1152.7 kJ/mol, or -1.9912 eV/atom (single crystal, 298.15 K, derived via ionic enthalpies, possible systematic error, solution calorimetry and solubility).", "Measured on SrSeO4 (P21/c): formation enthalpy -1143 kJ/mol, or -1.974 eV/atom (298 K).", "Measured on SrSeO4 (P21/c): volume 14.52 Å³/atom (diffraction)."], "notes_on_the_results": {"notes": ["Through its 8 O, Sr shares edges with 2 Sr and 2 Se, and corners with 4 Sr and 4 Se. Through its 4 O, Se shares edges with 2 Sr, and corners with 4 Sr.", "The crystal lies 15 meV per atom above another structure of this formula, a measured one (COD 9014342) in space group P2_1/c. That structure has a formation energy of −1.856 eV per atom and 14.6 Å³ per atom, and is listed with 24 atoms in its primitive cell. On its own mesh of k-points, that structure's gap is 4.7 eV in r²SCAN.", "No moments survive from a start with parallel spins.", "The band gap is indirect, from the zone-boundary point k = (1, 0, 0) to Γ. The least direct gap lies at Γ. Here k is in the reciprocal axes of the conventional cell."]}, "run_times": {"relaxation_and_ground_state": ["The learned potential PET-MAD, first guess at the structure, which DFT may not use (12 atoms): 21 s on 4 vCPUs (AMD EPYC).", "r²SCAN single point, 2 runs (12 atoms): 12 s (63 k-points, spin-polarised) and 14 s (192 k-points) on 4 vCPUs (AMD EPYC).", "r²SCAN relaxation (12 atoms, 63 k-points, 5 steps): 15 s on 4 vCPUs (AMD EPYC).", "r²SCAN single point with band energies, 2 runs (12 atoms, 63 k-points): 10 s (bands at 8 k-points) and 15 s (bands at 55 k-points) on 4 vCPUs (AMD EPYC).", "Together these used 5.8 vCPU-minutes."]}}